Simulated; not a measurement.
{"material": "amorphous SiO₂/largely crystalline HfO₂ with an oxide layer of C", "family": "dipole layers between amorphous silica and largely crystalline hafnia", "design": {"dopant": "C", "codopant": null, "share": 50}, "added_cations_1e14_per_cm2": {"C": 7.26}, "method": "Learned potentials made this structure. NEP89 quenched the two films, and PET-MAD relaxed them, and then, with every mass set to 25 u, melted the middle of the stack at 5000 K, held it at 3200 K for 4.5 ps, cooled it to 1400 K in 9 ps and then to 100 K, and relaxed it. r²SCAN at 500 eV (PAW, Γ point, dipole correction) then relaxed it for up to 12 steps, towards 0.12 eV/Å. Atoms tagged 0 stayed where the potentials put them, and those tagged 2 moved as one body. The undoped stacks' and crystalline oxides' values were calculated beforehand in the DFT code, with the same PAW files. A threshold shift is the vacuum step of a blank, which is the same stack with a layer of HfO₂, less this stack's. In trials with C alone, no chain of bonds joined the silica to the hafnia in 12 of 16 cells. The shift of such a cell is that of two separate faces with the oxide between them, and not of a bonded gate stack. About half of the carbon was free CO₂.", "check_against_measurements": "This method missed its check: for six elements, differences between mean shifts were 0.32 V off, where 0.25 was allowed and predicting no change gives 0.44. That supports a large change's direction, and not its size. The other quantities are unchecked. No measured shift was compared for C.", "limits": "There is no silicon channel, gate metal or fixed charge, and the layer was put at the interface by hand. The potentials have no explicit long-range electrostatics. PET-MAD's energies favour large dipoles more than r²SCAN's do, so it probably exaggerates differences between layers. The slab's free faces can set its gap. The melt's height is fixed by an assumed volume for each oxide, which the added thickness mostly repeats.", "note": "This is one small glass. Its step scatters from glass to glass by 0.6 to 1.2 V, depending on the layer, so only the mean of many is a prediction. A state's shares are as the DFT code divides it among the atoms, and another division would give other shares.", "zero_of_the_shifts": "The blank only adds HfO₂ to HfO₂, which should shift nothing, yet its vacuum step lies 0.26 ± 0.05 V from that of the stack with no layer, for an unknown cause. So the zero of these shifts is unsure by about that much, and those from the blank were mostly more negative than the measured ones.", "r2SCAN": {"vacuum_step_hafnia_less_silica_eV": -0.848, "slab_gap_eV": 3.841, "highest_filled_state_shares": {"Si": 0.0, "O": 0.95, "Hf": 0.05, "C": 0.0}, "lowest_empty_state_shares": {"Si": 0.0, "O": 0.41, "Hf": 0.59, "C": 0.0}, "threshold_shift_V": -0.313, "largest_force_left_eV_per_angstrom": 1.046, "dopants": {"C": {"effective_coordination_number": 2.55, "oxygen_bond_angstrom": 1.235, "share_of_its_oxygens_on_Si": 0.05, "share_of_its_oxygens_on_Hf": 0.6}}, "Si_O_Si_bridges": 47, "oxygens_on_one_Si": 2, "O_O_bonds": 0}, "structure_from_the_learned_potentials": {"cell_angstrom": [10.5, 10.5, 31.0], "elements": "Si Si O O Si O Si O Si Si O O O O O O Si O O Si O O Si O O O O O Si O O O O Si O O Si Si O O Si O Si Si O O Si Si O O O O O O Si O O O O O O O Si O O Si O Si Si O O Si O O O O O O Hf O Hf O O O Hf O O O O O O O Hf O O Hf O O O Hf O Hf Hf Hf Hf O Hf O Hf Hf O Hf O O O O O Hf O O Hf Hf O O Hf Hf O O O O O O O O O Hf Hf O O O Hf O Hf Hf C O O C C O O O O O O C C O C O O O O O C O O C", "tags": "010100001110000111011110010011111110011000011100010101100011100111101110222111122111211111221222111121221221211221212112212121111211122211211112111111111111111111111111", "positions_angstrom": [[4.026, 0.804, 6.329], [9.032, 4.24, 10.991], [7.85, 9.579, 5.483], [7.785, 6.864, 9.946], [6.425, 9.243, 6.24], [7.815, 1.216, 8.696], [9.622, 6.257, 6.158], [5.628, 2.714, 8.976], [4.871, 7.621, 11.076], [2.904, 2.448, 10.726], [1.397, 5.357, 11.948], [0.784, 2.546, 5.638], [5.471, 4.987, 5.689], [0.204, 5.222, 5.457], [9.85, 6.064, 7.777], [5.291, 7.594, 9.5], [6.982, 2.171, 9.738], [1.836, 9.973, 9.794], [6.724, 6.075, 7.75], [6.403, 6.458, 9.229], [10.098, 4.666, 9.864], [3.654, 3.822, 10.379], [0.961, 3.894, 12.444], [9.876, 7.841, 5.811], [8.093, 5.905, 5.648], [4.614, 9.165, 11.369], [2.8, 4.302, 5.577], [1.184, 4.244, 7.65], [7.729, 6.861, 11.576], [6.559, 1.483, 11.13], [1.619, 6.159, 9.424], [2.075, 2.024, 9.412], [6.936, 2.349, 13.718], [4.776, 4.053, 9.246], [5.762, 5.132, 9.901], [3.598, 0.368, 7.862], [8.024, 10.09, 8.606], [1.973, 6.528, 10.976], [6.146, 7.073, 11.964], [4.524, 2.376, 6.173], [1.084, 0.961, 5.941], [5.212, 10.276, 5.856], [9.383, 9.387, 6.052], [8.785, 9.607, 11.678], [9.979, 3.423, 12.034], [3.908, 1.24, 11.031], [1.238, 4.073, 6.038], [2.177, 0.593, 8.651], [4.113, 4.438, 7.83], [5.188, 0.45, 13.112], [6.049, 7.687, 5.842], [3.552, 6.71, 11.28], [2.629, 0.649, 5.46], [8.24, 9.641, 10.141], [6.668, 1.115, 12.718], [6.734, 9.429, 7.842], [9.28, 9.691, 7.658], [1.032, 0.646, 7.529], [7.945, 3.385, 10.193], [1.998, 2.747, 12.026], [1.264, 7.929, 11.351], [10.432, 10.447, 5.359], [4.257, 4.004, 6.272], [7.901, 0.023, 12.691], [4.726, 4.04, 14.631], [1.354, 9.541, 11.306], [10.357, 10.066, 11.687], [0.467, 5.274, 8.67], [4.033, 10.491, 12.05], [8.632, 8.058, 12.166], [2.46, 10.116, 12.395], [6.55, 6.152, 6.155], [5.49, 9.806, 24.829], [7.956, 8.386, 23.486], [2.941, 9.929, 24.942], [1.403, 9.692, 21.366], [7.401, 4.465, 19.486], [0.111, 1.362, 22.835], [6.032, 1.56, 20.708], [10.464, 9.957, 24.985], [9.792, 1.383, 24.632], [7.135, 9.658, 17.401], [0.014, 7.941, 22.813], [3.803, 7.753, 15.271], [9.559, 4.72, 24.499], [9.002, 3.921, 17.172], [3.99, 9.56, 16.712], [6.132, 10.09, 21.3], [1.956, 6.432, 21.135], [0.293, 4.765, 22.906], [3.052, 6.587, 24.87], [7.98, 4.534, 23.315], [5.743, 4.629, 18.509], [0.556, 3.046, 24.778], [8.425, 6.412, 24.96], [6.712, 9.991, 23.259], [0.124, 0.927, 19.385], [1.084, 3.989, 14.108], [5.292, 5.045, 22.764], [7.497, 3.245, 15.451], [5.52, 1.33, 23.023], [8.341, 4.501, 21.134], [4.195, 8.269, 24.38], [1.885, 3.042, 23.253], [6.902, 1.056, 17.771], [2.708, 8.296, 22.966], [1.597, 9.992, 23.336], [7.682, 2.484, 21.697], [4.247, 1.083, 24.633], [8.598, 8.565, 18.027], [8.538, 7.06, 16.642], [9.617, 8.062, 24.537], [0.365, 6.472, 24.841], [2.794, 4.886, 19.218], [2.786, 4.834, 23.025], [3.891, 8.676, 20.0], [5.773, 1.773, 25.641], [9.329, 1.303, 20.953], [9.767, 5.92, 20.725], [8.643, 2.992, 25.341], [6.921, 6.361, 23.442], [9.083, 7.964, 21.103], [8.031, 0.902, 23.911], [7.514, 8.229, 19.687], [4.315, 4.97, 24.534], [0.861, 4.753, 20.298], [0.328, 4.534, 18.304], [6.183, 3.244, 17.105], [7.522, 6.56, 21.567], [3.472, 3.047, 24.703], [7.814, 1.258, 19.526], [5.46, 8.067, 22.672], [8.89, 9.954, 21.521], [5.544, 6.799, 24.816], [2.725, 1.178, 23.111], [1.679, 6.496, 23.272], [3.9, 4.812, 21.134], [5.315, 1.146, 18.949], [6.004, 4.325, 25.32], [5.048, 3.427, 20.336], [1.942, 8.447, 19.949], [2.286, 6.893, 18.37], [5.621, 8.086, 20.613], [6.833, 2.84, 24.401], [0.113, 3.892, 14.962], [10.174, 8.182, 19.477], [0.583, 1.122, 15.056], [0.43, 10.475, 14.994], [10.181, 4.186, 17.298], [9.94, 3.316, 20.675], [0.282, 9.328, 14.927], [2.174, 3.468, 21.206], [1.474, 9.897, 18.504], [3.426, 2.21, 15.209], [9.458, 3.642, 14.649], [7.564, 6.197, 16.53], [3.041, 5.884, 18.359], [8.021, 1.596, 16.209], [4.066, 3.127, 14.92], [5.064, 6.136, 20.131], [0.567, 4.131, 16.186], [9.901, 10.153, 17.721], [7.512, 5.424, 15.535], [8.36, 5.405, 11.923], [0.345, 10.484, 18.545], [6.688, 6.175, 17.465], [4.043, 5.713, 17.612], [3.897, 8.649, 16.0]]}, "structure_after_r2SCAN": {"cell_angstrom": [10.5, 10.5, 31.0], "elements": "Si Si O O Si O Si O Si Si O O O O O O Si O O Si O O Si O O O O O Si O O O O Si O O Si Si O O Si O Si Si O O Si Si O O O O O O Si O O O O O O O Si O O Si O Si Si O O Si O O O O O O Hf O Hf O O O Hf O O O O O O O Hf O O Hf O O O Hf O Hf Hf Hf Hf O Hf O Hf Hf O Hf O O O O O Hf O O Hf Hf O O Hf Hf O O O O O O O O O Hf Hf O O O Hf O Hf Hf C O O C C O O O O O O C C O C O O O O O C O O C", "tags": "010100001110000111011110010011111110011000011100010101100011100111101110222111122111211111221222111121221221211221212112212121111211122211211112111111111111111111111111", "positions_angstrom": [[4.026, 0.804, 6.329], [9.013, 4.228, 10.98], [7.85, 9.579, 5.483], [7.772, 6.855, 9.923], [6.425, 9.243, 6.24], [7.815, 1.216, 8.696], [9.622, 6.257, 6.158], [5.628, 2.714, 8.976], [4.847, 7.61, 11.041], [2.884, 2.449, 10.735], [1.386, 5.349, 11.993], [0.784, 2.546, 5.638], [5.471, 4.987, 5.689], [0.204, 5.222, 5.457], [9.85, 6.064, 7.777], [5.256, 7.549, 9.464], [6.966, 2.145, 9.75], [1.841, 9.96, 9.781], [6.724, 6.075, 7.75], [6.39, 6.434, 9.224], [10.088, 4.642, 9.852], [3.643, 3.813, 10.374], [0.936, 3.885, 12.47], [9.876, 7.841, 5.811], [8.093, 5.905, 5.648], [4.528, 9.162, 11.224], [2.8, 4.302, 5.577], [1.184, 4.244, 7.65], [7.721, 6.843, 11.549], [6.547, 1.408, 11.125], [1.617, 6.132, 9.448], [2.073, 2.017, 9.414], [6.965, 2.041, 13.792], [4.77, 4.045, 9.249], [5.764, 5.113, 9.911], [3.598, 0.368, 7.862], [8.024, 10.09, 8.606], [1.975, 6.499, 11.0], [6.15, 7.138, 11.93], [4.524, 2.376, 6.173], [1.084, 0.961, 5.941], [5.212, 10.276, 5.856], [9.383, 9.387, 6.052], [8.811, 9.522, 11.639], [9.95, 3.45, 12.054], [3.885, 1.247, 11.063], [1.238, 4.073, 6.038], [2.177, 0.593, 8.651], [4.113, 4.438, 7.83], [5.167, 0.292, 13.081], [6.049, 7.687, 5.842], [3.557, 6.67, 11.285], [2.629, 0.649, 5.46], [8.243, 9.592, 10.117], [6.649, 0.935, 12.687], [6.734, 9.429, 7.842], [9.28, 9.691, 7.658], [1.032, 0.646, 7.529], [7.934, 3.341, 10.217], [1.957, 2.737, 12.015], [1.275, 7.908, 11.347], [10.432, 10.447, 5.359], [4.257, 4.004, 6.272], [7.874, -0.14, 12.646], [4.46, 3.927, 14.65], [1.352, 9.515, 11.284], [10.356, 10.038, 11.65], [0.467, 5.274, 8.67], [3.992, 10.445, 12.012], [8.712, 7.973, 12.117], [2.433, 10.088, 12.389], [6.55, 6.152, 6.155], [5.793, 8.59, 24.944], [8.259, 7.171, 23.602], [3.243, 8.714, 25.058], [1.742, 8.462, 21.486], [7.74, 3.24, 19.624], [0.423, 0.146, 22.957], [6.372, 0.364, 20.78], [10.766, 8.742, 25.101], [10.095, 0.167, 24.748], [7.484, 8.545, 17.519], [0.322, 6.728, 22.929], [4.323, 8.216, 14.397], [9.862, 3.505, 24.615], [9.372, 2.597, 17.259], [4.696, 9.642, 16.204], [6.443, 8.898, 21.4], [2.303, 5.209, 21.241], [0.57, 3.567, 23.02], [3.354, 5.371, 24.985], [8.283, 3.319, 23.431], [6.061, 3.485, 18.701], [0.858, 1.83, 24.894], [8.728, 5.197, 25.076], [7.014, 8.775, 23.375], [0.514, -0.282, 19.524], [1.041, 3.911, 14.137], [5.602, 3.832, 22.886], [7.798, 2.242, 15.593], [5.822, 0.115, 23.139], [8.71, 3.308, 21.259], [4.498, 7.054, 24.496], [2.188, 1.826, 23.369], [7.206, -0.055, 17.811], [3.01, 7.08, 23.082], [1.899, 8.777, 23.451], [8.018, 1.272, 21.789], [4.55, -0.133, 24.748], [8.95, 7.494, 18.193], [8.909, 5.937, 16.892], [9.92, 6.846, 24.653], [0.668, 5.257, 24.957], [3.185, 3.663, 19.304], [3.088, 3.619, 23.141], [4.224, 7.468, 20.07], [6.075, 0.558, 25.756], [9.658, 0.108, 21.044], [10.131, 4.711, 20.743], [8.945, 1.777, 25.457], [7.224, 5.146, 23.558], [9.419, 6.766, 21.229], [8.333, -0.313, 24.027], [7.852, 7.071, 19.828], [4.617, 3.754, 24.65], [1.211, 3.523, 20.343], [0.716, 3.212, 18.347], [6.515, 2.194, 17.231], [7.915, 5.331, 21.702], [3.774, 1.831, 24.819], [8.16, 0.088, 19.577], [5.771, 6.852, 22.772], [9.224, 8.76, 21.638], [5.846, 5.583, 24.932], [3.028, -0.038, 23.227], [1.981, 5.281, 23.387], [4.209, 3.615, 21.273], [5.651, -0.013, 19.013], [6.306, 3.11, 25.436], [5.369, 2.232, 20.483], [2.271, 7.23, 20.063], [2.539, 5.639, 18.488], [5.945, 6.914, 20.719], [7.135, 1.624, 24.517], [0.226, 3.341, 14.986], [10.513, 7.045, 19.613], [0.677, 0.321, 15.515], [0.26, 9.772, 15.216], [10.495, 3.077, 17.345], [10.305, 2.106, 20.8], [-0.12, 8.717, 14.891], [2.5, 2.273, 21.314], [1.865, 8.699, 18.624], [3.26, 2.312, 15.824], [9.732, 2.677, 14.67], [7.896, 5.121, 16.792], [3.366, 4.684, 18.454], [8.086, 0.424, 16.05], [3.86, 3.127, 15.246], [5.397, 4.95, 20.28], [0.656, 3.595, 16.215], [10.31, 9.002, 17.813], [7.798, 4.39, 15.769], [8.308, 5.377, 11.895], [0.746, 9.304, 18.662], [7.046, 5.088, 17.744], [4.372, 4.59, 17.7], [4.512, 8.925, 15.302]]}, "run_times": ["melt and quench of 2 cells with the learned potential PET-MAD, 64 runs (168 atoms): 2,936 to 5,599 s each on 4 vCPUs (AMD EPYC).", "r²SCAN relaxation, 125 runs (168 atoms): 223 to 1,000 s each on 16 vCPUs (AMD EPYC, Intel Xeon).", "HSE06 single point, 3 runs (168 atoms): 396 to 629 s each on 16 vCPUs (AMD EPYC).", "r²SCAN relaxation (168 atoms): 431 s on 16 vCPUs (AMD EPYC)."]}